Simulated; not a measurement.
{"series": "Crystals of Co2 with 6 ligands bound by 1 C, 1 ligand bound by 2 C to 2 metal atoms", "what_changes": "the ligands, or the crystal's form", "about": "These values are gathered from the members' own records, and the series may have further members that aren't given here. A pair of members is compared in the methods that have both. The methods disagree on it if two put it in opposite orders, each by more than any stated margin, and it's otherwise too close to tell if one is within that margin. Signs are counted likewise. A percentage is null where the mean size is within the margin. Agreement between methods doesn't show that they're right.", "quantities": [{"quantity": "the static energy of sublimation, in kJ/mol", "methods_and_checks": ["Plane-wave PAW DFT in VASP 6.6.1, at 520 eV, without spin–orbit coupling. rev-vdW-DF2 relaxed the crystal, with its cell and in its starting symmetry unless a mode at Γ proved clearly unstable, and the free molecule. r²SCAN-D4, r²SCAN+rVV10 and, in all but the dearest crystals, PBE0-D4 are single points on those structures. The compound is taken to stay this crystal and to evaporate whole: melting, other crystal forms, the loss of a ligand and decomposition weren't calculated, so a value doesn't show that it can be sublimed. In a check against measurements, rev-vdW-DF2 met our marks for enthalpies and temperatures, but missed our mark for changes between like compounds. They're mostly halides, carbonyls, cyclopentadienyls and β-diketonates, with no amide or alkoxide. Some vibrations, single points and gases' shapes were redone after its first scores. On 69 measured crystals the enthalpy's mean error was 13% in rev-vdW-DF2, 13% in r²SCAN-D4, 19% in r²SCAN+rVV10 and 11% in PBE0-D4, with biases of +8%, +3%, +17% and +3%. Part of that is the measurements', as two of one compound differ by 13% on average, in the 39 that have several. In rev-vdW-DF2 the change between 92 like pairs was off by 14 kJ/mol (81% of its mean size), with the right sign in 40 of the 53 changes of 10 kJ/mol or more. On 29, the kelvins at which a measured pressure is reached were off by 8%, 12%, 8% and 12%, in that order of methods, and the pressures by a mean 1.0, 1.6, 1.0 and 1.7 powers of ten. For the 16 metal-organics, hypothetical packings included, log10 of the calculated pressure over the measured one averaged +1.2, +1.9, +0.1 and +2.4, and 9 M(acac)3's entropies of sublimation were 12 to 20% too high, which r²SCAN+rVV10's high enthalpies offset. Hypothetical packings were off by 24% in 25 enthalpies and 15% in 6 temperatures, in rev-vdW-DF2. The worst temperature, ZrBr4's, was off by -44%."], "members": [{"member": "Co2(C8H12O)(CO)6 (C8H12O is C#CC1(O)CCCCC1) in P-1, COD 4107576", "rev-vdW-DF2": 114.3, "r²SCAN-D4": 108.1, "r²SCAN+rVV10": 126.1, "PBE0-D4": 104.7}, {"member": "Co2(C11H28Si4)(CO)6 (C11H28Si4 is C#C[Si]([Si](C)(C)C)([Si](C)(C)C)[Si](C)(C)C) in Pbca, COD 4074230", "rev-vdW-DF2": 124.2, "r²SCAN-D4": 112.8, "r²SCAN+rVV10": 130.6}], "agreement": {"margin": 2.0, "all methods": {"on_each_member's_sign": {"agree": 2, "disagree": 0}, "on_each_pair's_order": {"agree": 1, "disagree": 0}}, "r²SCAN-D4 against rev-vdW-DF2": {"on_each_member's_sign": {"agree": 2, "disagree": 0}, "on_each_pair's_order": {"agree": 1, "disagree": 0}, "mean_difference": -8.8, "mean_absolute_difference_as_percent_of_the_mean_size": 7.4, "mean_absolute_difference_in_changes_between_members_as_percent_of_their_mean_size": 52.5}, "r²SCAN+rVV10 against rev-vdW-DF2": {"on_each_member's_sign": {"agree": 2, "disagree": 0}, "on_each_pair's_order": {"agree": 1, "disagree": 0}, "mean_difference": 9.1, "mean_absolute_difference_as_percent_of_the_mean_size": 7.6, "mean_absolute_difference_in_changes_between_members_as_percent_of_their_mean_size": 54.5}}}]}